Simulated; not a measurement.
{"formula": "HfZr2In", "space_group": "P4/mmm", "property": "electric field gradients and quadrupole couplings", "method": {"name": "r²SCAN", "program": "dft", "known_error": "In our tests on 74 crystals, 83 quadrupole couplings of various elements lay typically 10% from the measured ones, and within 25% four times in five, though small ones can be far off."}, "notes": ["The gradients are for atoms at rest. Vzz is the tensor's principal value of largest size. A coupling is the size of eQVzz/h, for the isotope's tabulated quadrupole moment Q (Stone, IAEA, INDC(NDS)-0833, 2021).", "Spin–orbit coupling is left out, which can move the gradients at and beside Hf and In. In our tests it moved some heavy elements' by next to nothing, and Bi's in Bi₂Se₃ by over half."], "caution": "Some of these results are doubtful; see the notes after them.", "values": {"sites": {"Hf": {"Vzz_1e21_V_per_m2": -8.59, "asymmetry": 0.0, "isotope": "177Hf", "quadrupole_coupling_size_MHz": 700, "highest_NQR_line_MHz": 150}, "Zr": {"Vzz_1e21_V_per_m2": 1.4, "asymmetry": 0.0, "isotope": "91Zr", "quadrupole_coupling_size_MHz": 5.95, "highest_NQR_line_MHz": 1.78}, "In": {"Vzz_1e21_V_per_m2": -13.0, "asymmetry": 0.0, "Vzz_axis": "along c", "isotope": "115In", "quadrupole_coupling_size_MHz": 242, "highest_NQR_line_MHz": 40.3}}}, "structure": {"cell": {"a": 3.163, "c": 9.075}, "sites": [["Hf", "1a", 0, 0, 0], ["Zr", "2h", 0.5, 0.5, 0.2483], ["In", "1b", 0, 0, 0.5]], "relaxed_in": "r²SCAN", "starting_structure": "a calculated one from the Alexandria database"}, "ground_state": {"method": "r²SCAN", "program": "dft", "energy_above_hull_meV_per_atom": 50, "magnetic_order": "none"}, "notes_on_the_results": {"notes": ["By Löwdin's projections, In's p orbital along the axis of Vzz holds 0.96 electrons, and the two across it 0.73 each on average. These counts move charge from anions to cations, so they compare only between sites with like neighbours, and to about 0.03 electron. In our tests such counts followed large changes of a gradient, but not always those of about 10%.", "At Hf and Zr, a coarser mesh of k-points may change the gradient by up to a quarter, or by 0.04 × 10²¹ V/m² where it is small.", "The remaining notes are on the crystal's structure and ground state.", "Another structure of this formula, one from OQMD in space group P4/mmm too but with its atoms arranged differently, lies 44 meV per atom below the crystal."]}, "run_times": {"this_property": ["r²SCAN single point with electric field gradients (4 atoms, 11,250 k-points): 21 s on 16 vCPUs (Intel Xeon).", "r²SCAN single point with electric field gradients (4 atoms, 4,332 k-points): 46 s on 4 vCPUs (Intel Xeon).", "r²SCAN single point (4 atoms, 2,250 k-points): 28 s on 4 vCPUs (Intel Xeon).", "Together these used 11 vCPU-minutes."]}}